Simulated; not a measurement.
{"formula": "TaMnGe", "space_group": "P-62m", "property": "surface energy and work function", "of": {"face": "(0 0 0 1)", "terminations": ["Mn3Ge2, with Ta3Ge at 1.79 Å beneath it as cut", "Ta3Ge, with Mn3Ge2 at 1.79 Å beneath it as cut"]}, "method": {"name": "r²SCAN on a slab", "program": "dft", "known_error": "In our r²SCAN tests on four faces of Fe and Ni, work functions were 0.25 to 1.0 eV too low, and Fe's mean surface energy matched measurement; other magnets' are untested."}, "notes": ["The slab was started in the crystal's magnetic order, and no other was tried at the face.", "The surface stress is rough: in our test on one face of a metal, it went from 0.8 to 1.9 N/m with the mesh and the thickness.", "The moments are sizes, for each element's outermost atoms, however deep those lie. Each is within a sphere whose radius is about 0.4 of its atom's shortest bond, so a change in that bond at the face changes the value by that alone.", "The cut breaks 23.9 Ta–Mn (2.84 to 2.99 Å), 15.9 Ta–Ge (2.67 to 2.68 Å) and 8.0 Mn–Ge (2.45 Å) bonds per nm², for the two new faces together.", "The slab's two sides differ, so its energy and stress are their means, and any pair of numbers is in the order of the terminations.", "The slab is bare and stoichiometric. A learned potential (PET-OMat) chose its cut and starting positions, from which r²SCAN relaxed it, with its middle held. A reconstruction may have been missed, and no other thickness was tried.", "The values leave out spin–orbit coupling.", "The remaining notes are on the crystal's structure and ground state.", "A non-collinear magnetic order, of which none was calculated, may be lower.", "r²SCAN can give a metal moments that are too large, or that the real one lacks, and can choose the wrong order.", "r²SCAN's large moments on Mn made several metals' volumes over 5% too large in our tests."], "caution": "The crystal's structure or ground state is in some doubt; see the notes after the results.", "values": {"mean_surface_energy_J_per_m2": 2.35, "work_function_eV": [4.32, 4.35], "mean_tensile_surface_stress_averaged_over_directions_N_per_m": 2.4, "outer_atoms_move_out_from_slab_middle_A": [{"Mn": {"least": -0.04, "greatest": 0.07}, "Ge": 0.05}, {"Ta": -0.18, "Ge": 0.3}], "moment_within_spheres_of_topmost_atoms_μB": [{"Mn": {"least": 3.43, "greatest": 3.79}}, {"Mn": 2.84}], "their_moment_within_spheres_in_the_crystal_μB": [{"Mn": 2.95}, {"Mn": 2.95}]}, "structure": {"cell": {"a": 6.597, "c": 3.576}, "sites": [["Ta", "3f", 0.4116, 0, 0], ["Mn", "3g", 0.7469, 0, 0.5], ["Ge", "1a", 0, 0, 0], ["Ge", "2d", "1/3", "2/3", 0.5]], "relaxed_in": "r²SCAN", "starting_structure": "a calculated one from the Materials Project", "slab": {"atoms": 27, "thickness_A": 10.7, "surface_cell": {"a": 6.59, "b": 6.6, "gamma": 119.9}}}, "ground_state": {"method": "r²SCAN", "program": "dft", "energy_above_hull_meV_per_atom": 0, "magnetic_order": "ferrimagnetic", "kind_of_order_is_decided_in_this_method": false}, "notes_on_the_results": {"notes": ["The remaining notes are on the crystal's structure and ground state.", "The magnetic order is undecided, since most of the net moment is that of Mn spins, alone or in chains or layers, on which the other spins' couplings largely cancel, and no order was obtained that differs only in that these alternate.", "In its magnetic order, a distortion shifts atoms by up to 0.02 Å, which is averaged out in the structure that is given."]}, "run_times": {"this_property": ["The learned potential PET-OMat, first guess at the structure, which DFT may not use (9 atoms): 10 s on 4 vCPUs (Intel Xeon).", "The learned potential PET-OMat, screening and relaxations of candidate slabs, 3 runs (at most 96 atoms): from 37 s (1 face) to 3.3 min (10 faces) on 16 vCPUs (AMD EPYC), summing to 4.9 min.", "r²SCAN relaxation in a fixed cell, 5 runs (spin-polarised, cell with vacuum): from 79 s (18 atoms, 66 k-points, 6 steps) to 4.6 min (36 atoms, 33 k-points, 9 steps) on 16 vCPUs (AMD EPYC), summing to 14 min.", "r²SCAN single point, 8 runs (spin-polarised): from 33 s (9 atoms, 1,539 k-points) to 4.0 min (36 atoms, 80 k-points, cell with vacuum) on 16 vCPUs (AMD EPYC), summing to 19 min.", "r²SCAN single point (9 atoms, 1,728 k-points, spin-polarised): 2.1 min on 4 vCPUs (AMD EPYC 9R45).", "Together these used 10 vCPU-hours.", "These runs were for 5 cuts of its faces together."]}}